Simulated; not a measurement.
{"formula": "Ag(C8H6ON4S)(PF6)", "space_group": "Cm", "property": "Pockels effect", "method": {"name": "r²SCAN perturbation theory for χ⁽²⁾, the Raman tensors and the Born charges, and r²SCAN+rVV10 finite displacements for the vibrations at Γ, in a clamped cell at 0 K and at low optical frequency", "program": "The DFT code, with our own scripts for combining those by Veithen, Gonze and Ghosez's formula", "known_error": "In our tests of χ⁽²⁾, from which the electrons' part follows, on CdTe, ZnGeP₂, GaAs and ZnO, whose gaps in r²SCAN are under 1.5 eV, the largest entries were 1.2, 1.2, 1.35 and 3.2 times those measured with infrared light (ZnO's by Zu et al., arXiv:2304.14532), and a smaller entry was far rougher."}, "notes": ["The electrons' response keeps r²SCAN's own gap, which is about 1.5 eV on its k-mesh, though a mesh can miss the band edges. The electrons' part of r doesn't rest on the vibrations, and is given for its own best directions.", "The groups that contain hydrogen are held in one orientation here. In a real crystal such groups often turn or are disordered, which can average their share of the effect away.", "Here x lies along a, and z is normal to a and b.", "The remaining notes are on the crystal's structure and ground state.", "r²SCAN+rVV10 puts Cu's and Ag's filled d levels too high, so such a compound's gap is typically 0.6 to 1.1 eV too narrow, and can close."], "structure": {"cell": {"a": 10.909, "b": 10.077, "c": 5.78, "beta": 112.08}, "sites": [["Ag", "2a", 0.0039, 0, 0.0064], ["C", "4b", 0.1437, 0.289, 0.1065], ["C", "4b", 0.1743, 0.177, 0.7881], ["C", "4b", 0.251, 0.368, 0.1247], ["C", "4b", 0.2838, 0.2548, 0.8152], ["P", "2a", 0.4256, 0, 0.4428], ["O", "2a", 0.9599, 0, 0.418], ["N", "4b", 0.1065, 0.1915, 0.9366], ["N", "4b", 0.3223, 0.3498, 0.9866], ["H", "4b", 0.0879, 0.3028, 0.2255], ["H", "4b", 0.1406, 0.1018, 0.645], ["H", "4b", 0.3422, 0.2385, 0.7019], ["S", "2a", 0.814, 0, 0.3579], ["F", "2a", 0.2691, 0, 0.3987], ["F", "2a", 0.3885, 0, 0.1462], ["F", "2a", 0.4623, 0, 0.7394], ["F", "2a", 0.5818, 0, 0.4892], ["F", "4b", 0.4262, 0.161, 0.4415]], "relaxed_in": "r²SCAN+rVV10", "starting_structure": "a measured one from the Crystallography Open Database"}, "values": {"largest_r_pm_per_V": null, "largest_n3r_pm_per_V": null, "largest_n3r_over_the_permittivity_along_the_field_pm_per_V": null, "largest_electrons_part_pm_per_V": 12.4, "refractive_indices_for_light_polarised": {"at θ = 17° from z and φ = 0° from x": 1.626, "at θ = 73° from z and φ = 180° from x": 1.776, "along b": 1.861}}, "ground_state": {"method": "r²SCAN+rVV10", "program": "dft", "energy_above_hull_meV_per_atom": 268, "magnetic_order": "none"}, "notes_on_the_results": {"notes": ["No r is given. A polar vibration, at 9i cm⁻¹, is too near zero to tell whether the crystal would distort, since for such a vibration a real frequency under 36 cm⁻¹ can't be told from an imaginary one. That vibration's kinetic energy is 52% F, 18% C and 11% N.", "The remaining notes are on the crystal's structure and ground state.", "Its volume ends 7% smaller than in the measured structure from which it began. The calculation leaves out thermal and zero-point expansion."]}, "run_times": {"this_property": ["r²SCAN DFPT Raman tensors and χ⁽²⁾ with their ground state (28 atoms, 36 k-points, 150-point k-mesh for the density and further k-points of its own for the field's response): 6.2 min on 16 vCPUs (AMD EPYC).", "r²SCAN+rVV10 finite-difference Γ-point phonons with their ground state (28 atoms, 81 k-points): 9.8 min on 16 vCPUs (AMD EPYC).", "r²SCAN DFPT permittivity and Born charges with their ground state (28 atoms, 81 k-points, further k-points of its own for the field's response): 48 s on 16 vCPUs (AMD EPYC).", "Together these used 4.5 vCPU-hours."]}}